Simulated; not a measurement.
{"formula": "Mn2FeGe5", "space_group": "P-4n2", "property": "lattice thermal conductivity", "of": {"temperature_K": 600}, "method": {"name": "the phonons' Boltzmann equation with three-phonon, four-phonon and isotope scattering but none by electrons or spins, and wave-like tunnelling between branches, on forces from r²SCAN", "program": "The DFT code, phono3py 4.13 and FourPhonon 1.3, with our own scripts for the force constants", "known_error": "In our test of r²SCAN near 300 K on 7 crystals with such strongly damped phonons, it was typically a factor of 1.4 from the measured value, and mostly too low. None of those was a metal or a magnet, or held hydrogen."}, "notes": ["The crystal is taken as perfectly ordered, and any mixing of its elements on one kind of site, as in a solid solution, would usually lower the conductivity, and greatly if their masses differ widely.", "The conductivity is a mean over directions, for the perfect lattice as it is at 0 K, whether or not that survives to this temperature.", "The force constants were fitted to the forces in 44 randomly displaced supercells, without the long-range forces of Born charges, which need a gap.", "The forces are those of the ferrimagnetic state that was calculated, at 0 K. Heat that the spins carry is left out, and so is their scattering of phonons. That scattering would lower the lattice's part, above all where the spins are disordered.", "In r²SCAN the crystal has no gap, or one of under 0.1 eV. Heat that electrons carry, which is most of a good metal's, is left out, and so is their scattering of phonons. In our test, InAs, InSb and black phosphorus, whose calculated gaps are under 0.1 eV, came within 13% of their measured conductivities. Cu, TiC and θ-TaN came within 15% of the lattice's part in published calculations that have that scattering, but W was 4 times as high. Al was about 2 to 3.5 times as high as published even without it. TiN, HfN, TaC and NbC, which were checked for their high values, were 4 to 9 times as high as published lattice parts.", "The strongest bonds set the cubic forces' share, which says little of a loosely held atom.", "The carriers' medians are weighted by the heat that each mode carries, and that of the free path needn't be the product of the other two. These medians follow whichever modes still carry the heat, so more scattering can raise them.", "Branches are counted from the lowest at each wavevector.", "The phonons' mesh has 147 wavevectors, and a listed mode's share of the heat is that of all its equivalent wavevectors together. The modes nearest Γ also stand for the longer waves that the mesh misses, so their shares, and those of the lowest frequencies, depend on the mesh.", "Tunnelling between branches is in the conductivity, and is left out of the shares of the heat and of the medians.", "An element's sites are numbered in the order in which the structure lists them.", "The heat capacity and the diffusivity too are the vibrations' alone.", "The supercells' electrons are smeared by 0.2 eV, which weakens any anomaly that comes from the Fermi surface.", "Wavevectors q are in the reciprocal axes of the conventional cell.", "The remaining notes are on the crystal's structure and ground state.", "r²SCAN puts the magnetic metals Cr, Fe and Co too low in energy beside many of their compounds, so one that has been made can seem unstable, most of all where that element is among its competing phases.", "r²SCAN can give a metal moments that are too large, or that the real one lacks, and can choose the wrong order."], "caution": "Some of these results are doubtful; see the notes after them.", "structure": {"cell": {"a": 5.753, "c": 13.987}, "sites": [["Mn", "2a", 0, 0, 0], ["Mn", "2c", 0, 0.5, 0.25], ["Mn", "4e", 0, 0, 0.33], ["Fe", "4h", 0, 0.5, 0.5865], ["Ge", "4f", 0.3241, 0.1759, 0.25], ["Ge", "8i", 0.1604, 0.2704, 0.4485], ["Ge", "8i", 0.1638, 0.8041, 0.1507]], "relaxed_in": "r²SCAN", "starting_structure": "a calculated one from the Materials Project"}, "values": {"conductivity_W_per_m_K": 1.3, "conductivity_by_axis_W_per_m_K": {"a": 1.4, "b": 1.4, "c": 1.0}, "isotopically_pure_conductivity_W_per_m_K": 1.3, "conductivity_in_100_nm_grains_W_per_m_K": 1.2, "conductivity_by_axis_within_one_100_nm_grain_W_per_m_K": {"a": 1.3, "b": 1.3, "c": 0.95}, "frequency_below_which_heat_is_carried_in_100_nm_grains_cm-1": {"50%": 52, "90%": 220}, "percent_of_heat_by_the_lowest_three_branches_in_100_nm_grains": 39, "lattice_thermal_diffusivity_mm2_per_s": 0.45, "isochoric_heat_capacity_MJ_per_m3_K": 2.81, "heat_carriers": {"median_free_path_nm": 7.6, "median_speed_km_per_s": 2.5, "median_lifetime_ps": 2.3, "percent_of_heat_capacity_that_carries_half_the_heat": 0.43}, "frequency_below_which_heat_is_carried_cm-1": {"50%": 46, "90%": 205}, "percent_of_heat_by_frequency_cm-1": {"0 to 50": 51, "50 to 100": 28, "100 to 150": 6, "150 to 200": 4, "200 to 250": 4, "250 to 300": 4, "over 300": 2}, "percent_of_heat_by_branch": {"1": 11, "2": 26, "3": 6, "4": 12, "5": 6, "6": 1, "7 to 96": 38}, "modes_that_carry_the_most_heat": [{"branch": 4, "at": "q = (1/7, 0, 0)", "equivalent_wavevectors": 4, "frequency_cm-1": 40, "speed_km_per_s": 4.6, "lifetime_ps": 6.8, "percent_of_heat": 9.9}, {"branch": 2, "at": "q = (1/7, 0, 0)", "equivalent_wavevectors": 4, "frequency_cm-1": 27, "speed_km_per_s": 3.2, "lifetime_ps": 9.3, "percent_of_heat": 6.6}, {"branch": 2, "at": "q = (1/7, 0, 1/3)", "equivalent_wavevectors": 8, "frequency_cm-1": 36, "speed_km_per_s": 2.8, "lifetime_ps": 6.0, "percent_of_heat": 5.8}, {"branch": 2, "at": "q = (1/7, 1/7, 0)", "equivalent_wavevectors": 4, "frequency_cm-1": 32, "speed_km_per_s": 2.6, "lifetime_ps": 12, "percent_of_heat": 4.7}, {"branch": 2, "at": "q = (1/7, 1/7, 1/3)", "equivalent_wavevectors": 8, "frequency_cm-1": 39, "speed_km_per_s": 2.5, "lifetime_ps": 6.9, "percent_of_heat": 4.4}, {"branch": 1, "at": "q = (1/7, 0, 1/3)", "equivalent_wavevectors": 8, "frequency_cm-1": 32, "speed_km_per_s": 2.5, "lifetime_ps": 5.2, "percent_of_heat": 3.9}, {"branch": 3, "at": "q = (0, 0, 1/3)", "equivalent_wavevectors": 2, "frequency_cm-1": 35, "speed_km_per_s": 4.3, "lifetime_ps": 6.0, "percent_of_heat": 3.8}, {"branch": 5, "at": "q = (1/7, 0, 1/3)", "equivalent_wavevectors": 8, "frequency_cm-1": 52, "speed_km_per_s": 3.8, "lifetime_ps": 2.1, "percent_of_heat": 3.6}], "heat_capacity_weighted_anharmonic_linewidth_percent_of_frequency": 4.8, "cubic_forces_at_classical_thermal_displacements_percent_of_harmonic": 25, "four_phonon_percent_of_heat_carrying_phonons_scattering": 12, "tunnelling_percent_of_conductivity": 48}, "ground_state": {"method": "r²SCAN", "program": "dft", "energy_above_hull_meV_per_atom": 165, "magnetic_order": "ferrimagnetic"}, "notes_on_the_results": {"notes": ["The conductivity would be 8% higher without four-phonon scattering, and unchanged in the relaxation-time approximation.", "Our own correction for the longest sound waves, which phono3py's mesh samples poorly, gives 10% of the conductivity.", "The grains' walls are taken to scatter every phonon. The conductivity in grains includes 0.60 W/(m K) of tunnelling, which was calculated again with the walls' scattering added to the modes' widths. The values by axis within one grain include tunnelling.", "Tunnelling isn't calculated again for the mean values without four-phonon scattering and with one isotope of each element, but is held at 0.60 W/(m K).", "By the fitted force constants, the lowest optical mode at Γ is 25 cm⁻¹, with 76% of its kinetic energy on Ge (41% on Ge2 and 25% on Ge3) and 20% on Mn; and the lowest mode of the waves that double the cell, at Z, is 32 cm⁻¹, moving the atoms mostly perpendicular to c, with 72% of its kinetic energy on Ge (35% on Ge2 and 26% on Ge3), 18% on Mn and 10% on Fe. Under 40 cm⁻¹ the fit can be off by tens of cm⁻¹, and can hide a weak instability. A mode can be low because its atoms are heavy, so these shares needn't show which atom is held most loosely.", "At 600 K its phonons are strongly damped. Heat then also shifts their frequencies, which is left out, and can change the value by a third or more.", "A separate calculation of its harmonic spectrum, by frozen waves, found no imaginary mode at its own wavevectors."]}, "run_times": {"this_property": ["Drawing of randomly displaced supercells: 3 s on 4 vCPUs (AMD EPYC).", "r²SCAN single point, 48 runs (spin-polarised): from 2.0 min (96 atoms, 12 k-points) to 9.2 min (160 atoms, 12 k-points) on 16 vCPUs (AMD EPYC), summing to 4.0 h.", "r²SCAN single point, 2 runs (160 atoms, 36 k-points, spin-polarised): 4.3 to 5.9 min each on 32 vCPUs (AMD EPYC).", "phono3py and FourPhonon, phonon Boltzmann transport with three-phonon scattering and randomly sampled four-phonon processes, after a fit of force constants to given forces (32 atoms, 147 three-phonon q-points): 7.5 min on 16 vCPUs (AMD EPYC).", "Together these used 72 vCPU-hours."]}}